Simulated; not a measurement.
{"formula": "Pb2NbO2(SeO3)2Cl", "space_group": "P2_1", "property": "point defect", "of": {"defect": "N on O's site", "site": ["O", "2a", 0.4383, 0.2198, 0.3672]}, "method": {"name": "r²SCAN supercell at one k-point, searched from several starting structures in PBEsol, corrected for its size, and set against HSE06's band edges", "program": "VASP 6.6.1, with our DFT code for the band edges and the permittivity, and pydefect 0.10.1 for the correction", "known_error": "Twenty-four acceptors' levels were 0.26 eV from measured ones on average, and mostly too deep, and localised holes were up to 0.8 eV too deep; formation energies were 0.5 eV off for Schottky and Frenkel pairs, nearly all in halides, and a like calculation of neutral oxygen vacancies was 0.8 eV off."}, "notes": ["Cl₂, N₂ and O₂ are taken as no richer than at 1000 K and 1 bar, and all else is at 0 K.", "The remaining notes are on the crystal's structure and ground state.", "The gap in r²SCAN is typically 20 to 30% too narrow, by our tests."], "caution": "Some of these results are doubtful; see the notes after them.", "structure": {"cell": {"a": 8.656, "b": 5.429, "c": 10.803, "beta": 112.31}, "sites": [["Pb", "2a", 0.1837, 0, 0.202], ["Pb", "2a", 0.3122, 0.4523, 0.5213], ["Nb", "2a", 0.342, 0.4465, 0.9302], ["Se", "2a", 0.1142, 0.9479, 0.7932], ["Se", "2a", 0.483, 0.4443, 0.2715], ["Cl", "2a", 0.1421, 0.9306, 0.4523], ["O", "2a", 0.0918, 0.3998, 0.2654], ["O", "2a", 0.1262, 0.2184, 0.8807], ["O", "2a", 0.1759, 0.7344, 0.923], ["O", "2a", 0.3185, 0.3815, 0.1267], ["O", "2a", 0.3289, 0.505, 0.7648], ["O", "2a", 0.421, 0.6967, 0.3339], ["O", "2a", 0.4383, 0.2198, 0.3672], ["O", "2a", 0.4695, 0.1415, 0.9637]], "relaxed_in": "r²SCAN", "starting_structure": "a measured one from the Crystallography Open Database"}, "values": {"host_band_gap_eV": 3.59, "stable_charges": [3, 0, -1], "further_charges_may_be_stable": true, "transition_levels": [{"charges": "+3/0", "above_valence_band_eV": 1.36, "below_conduction_band_eV": 2.23}, {"charges": "0/-1", "above_valence_band_eV": 1.41, "below_conduction_band_eV": 2.19, "kind": "hole localised at the defect"}], "formation_energy_with_fermi_level_at_valence_band_top_eV": {"+3": 0.13, "+2": 1.62, "+1": 3.37, "0": 4.21, "-1": 5.62}, "formation_energy_with_fermi_level_in_mid_gap_eV": 3.82, "growth_for_these_energies": {"favours_the_defect": "most", "chemical_potentials_from_elements_at_0_K_eV": {"N": -1.03, "O": -1.24}, "in_equilibrium_with": ["N₂ gas at 1000 K and 1 bar", "elemental Se", "solid Pb₃(SeO₃)₂Cl₂ (structure by analogy)", "solid PbNb₂O₆ from the Materials Project"]}, "unpaired_electrons": {"+3": 0, "0": 1, "-1": 0}}, "ground_state": {"method": "r²SCAN", "program": "our DFT code", "energy_above_hull_meV_per_atom": 0, "magnetic_order": "none"}, "notes_on_the_results": {"notes": ["Charges from +3 to −1 were calculated, in a supercell of 56 atoms whose images lie 10.2 Å apart. There, at one mean-value k-point, away from Γ, VASP relaxed 17 defect structures with PBEsol, and then, with r²SCAN, the best at each charge that the defect held. A relaxation stops, often at its first step in the second functional, once it is predicted to gain under 4 meV more in the first or 8 meV in the second, and that gain is counted. One that runs out of steps may have up to 50 meV left. The size correction (after Kumagai and Oba) uses a static permittivity of 13 to 29 by axis. Of three sites it is on the one that is lowest at a charge of −1, by 0.26 and 0.56 eV in PBEsol. Its other charges were started only there, and on another site its levels may differ. Of the eight sites that O has, only three were calculated.", "Aligned by the mean electrostatic potential, HSE06's valence-band top lies 0.47 eV below r²SCAN's, and its conduction-band bottom 0.40 eV above r²SCAN's, whose gap is 2.73 eV with the supercell's settings. These values leave out spin–orbit coupling, which hardly changes the ground state's gap. Unless it is said below, a deep level stays put while those edges move, so its depth changes by that edge's shift.", "The level (+3/0) takes more than one electron at once (negative U), and there the charge +2 lies 0.13 eV higher and +1 lies 0.52 eV higher. At the level (0/−1) the hole is localised on a single N (one with 3 Pb and 1 Se neighbours). Its energy is taken from the orbital that it empties, in the distorted cell with that orbital filled, since r²SCAN would spread it out, and moves with the valence-band top from r²SCAN to HSE06. In our tests holes that spread this far over their neighbours came out 0.2 to 0.3 eV too deep in a cell of the usual size.", "At a charge of −1, it has 1 Se at 1.74 Å and 1 Pb at 2.36 Å, where O had 1 Se at 1.73 Å and 1 Pb at 2.50 Å. At a charge of +3, it has 1 O at 1.19 Å, where O had 1 Se at 1.73 Å (of which 1 Se is now 2.07 Å away), and lies 1.4 Å off the site, and one Se atom has moved 1.2 Å away from the defect's site. At a charge of 0 the defect has the localised hole. 43% of its orbital is on one N, with 21% in all on two Pb and 6% on one O nearby. The N's bond to Se, of 1.74 Å, lengthens by 0.05 Å, and its 3 bonds to Pb, of 2.36 to 2.43 Å, lengthen by 0.09 Å.", "At a charge of +1 it or the atoms near it can rearrange, but the best such structure that was found misses being stable by 0.52 eV where it comes nearest: it has 1 Se at 1.81 Å and 1 Pb at 2.22 Å, where O had 1 Se at 1.73 Å, and lies 0.3 Å off the site.", "The following capture's numbers are only for information, and aren't settled, since the carrier is loosely trapped, and in GaN such a one's emission came out 0.8 eV too low. At a charge of 0 the defect can capture an electron from the conduction-band bottom, which frees 2.19 eV. The atoms then move, by 4.0 amu^½ Å in mass-weighted distance, and give 0.75 eV to phonons, so the emission peaks at 1.44 eV. Of that relaxation, 0.37 eV is the correction for the cell's size, mostly for the ions' polarisation beyond it. The motion and its forces are only those within the cell. By the forces that set off that motion, the phonons' mean energy is 44 meV, and so the Huang–Rhys factor is 17. That makes the band 0.43 eV wide at half its height in the cold, and 0.51 eV at 300 K. The two states' parabolas cross 0.69 eV up, which is the classical barrier to capture without light. Any error in HSE06's gap passes into these energies.", "By this method a hole also traps itself in the perfect crystal, by 0.62 eV, so no more than the rest of its depth binds it to the defect.", "No charge more positive than +3 was calculated, though it may reach one, so a level may be missing, and the formation energy too high. Only the nearest neighbours are listed, so longer bonds may be left out. In such a compound of Nb and Pb, HSE06's gap may be too wide as well as too narrow, and the levels' depths err with it. The edges' error also passes into the formation energies of charged states, and of those with a shallow or localised carrier."]}, "run_times": {"this_property": ["Our DFT code, r²SCAN single point (28 atoms, 24 k-points): 23 s on 4 vCPUs (AMD EPYC).", "Our DFT code, r²SCAN single point (28 atoms, 96 k-points): 22 s on 16 vCPUs (AMD EPYC).", "Our DFT code, HSE06 single point with band energies (28 atoms, 30 k-points, bands at 2 k-points): 3.6 min on 32 vCPUs (Intel Xeon).", "Our DFT code, r²SCAN single point with band energies (28 atoms, 50 k-points, bands at 4 k-points): 15 s on 16 vCPUs (AMD EPYC).", "Our DFT code, r²SCAN DFPT Γ-point phonons, permittivity and Born charges with their ground state (28 atoms, 36 k-points, further k-points of its own for the field's response): 2.9 min on 16 vCPUs (AMD EPYC).", "pydefect, finite-size charge corrections, 27 runs: 2 to 4 s each on 4 vCPUs, summing to 68 s.", "Its runs, timed or not, include those on the perfect crystal, and any on an element, but not those behind its hull of competing phases."]}}